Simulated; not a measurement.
{"formula": "Fe3SnGe2", "space_group": "P6/mmm", "property": "vacancy", "of": {"defect": "Ge vacancy", "ends_as": "Fe on Ge's site beside a vacancy of Fe", "charge": 0}, "method": {"name": "r²SCAN supercell, relaxed in a fixed cell", "program": "dft", "known_error": "In 25 pure metals the vacancy's energy was 0.3 eV from the measured one on average and up to 1.1 eV off; no alloy or metallic compound was checked, and of magnetic compounds only two oxides, whose O vacancies were 0.3 and 0.9 eV too high."}, "notes": ["It is in an antiferromagnetic supercell of 48 atoms that repeats every 9.6 Å.", "The values leave out spin–orbit coupling.", "The remaining notes are on the crystal's structure and ground state.", "r²SCAN puts the magnetic metals Cr, Fe and Co too low in energy beside many of their compounds, so one that has been made can seem unstable, most of all where that element is among its competing phases. r²SCAN puts grey tin, the reference for Sn, about 0.1 eV per atom too far below white tin, the metal (against the real difference in Mehl et al., arXiv:2010.07168). So a metal's formation energy can be about 0.1 eV too high for each Sn atom, as our fit to measured intermetallics also finds, with a wide scatter. That changes its energy above the hull only where elemental Sn is a competing phase.", "r²SCAN can give a metal moments that are too large, or that the real one lacks, and can choose the wrong order."], "caution": "Some of these results are doubtful; see the notes after them.", "values": {"formation_energy_with_its_atom_put_in_its_element_eV": 1.75, "the_same_with_no_atom_moved_eV": 2.11, "element_as": "Ge (space group Fd-3m)", "change_of_net_moment_muB": 0.8}, "structure": {"cell": {"a": 5.203, "c": 4.011}, "sites": [["Fe", "3f", 0.5, 0, 0], ["Sn", "1a", 0, 0, 0], ["Ge", "2d", "1/3", "2/3", 0.5]], "relaxed_in": "r²SCAN", "starting_structure": "a calculated one from the Open Quantum Materials Database"}, "ground_state": {"method": "r²SCAN", "program": "dft", "energy_above_hull_meV_per_atom": 95, "magnetic_order": "antiferromagnetic"}, "notes_on_the_results": {"notes": ["Relaxing moves the nearest atoms: 6 Fe by between 2.34 Å inwards and 0.08 Å outwards; 3 Ge by 0.19 Å inwards on average. One Fe atom moves into the empty site and leaves its own, so the defect is an antisite beside a vacancy of Fe. The distances that shorten by 0.4 Å or more, to under 3.6 Å, are 1 Fe–Fe from 4.01 to 2.65 Å, 2 Fe–Fe from 4.78 to 2.67 Å, 2 Fe–Ge from 4.45 to 2.84 Å and 1 Fe–Sn from 4.51 to 3.57 Å.", "A learned potential (PET-OMat) gave DFT its first guess. It also pushed the atoms around this vacancy to look for other minima, and the lowest that it reached in that way led DFT to the form that counts. Such a search can miss a still lower one. Also relaxed: the same site from its first guess, 0.24 eV higher (its largest move is Sn's 0.11 Å). That comparison is only on the relaxation's coarser k-points.", "The crystal lies above a mixture that has elemental Ge, so Ge's chemical potential in it may be above the element's, which would raise the energy by as much."]}, "run_times": {"this_property": ["The learned potential PET-OMat, relaxations of a supercell with a vacancy (47 atoms, 1 defect position): 31 s on 16 vCPUs (AMD EPYC).", "r²SCAN relaxation in a fixed cell, 3 runs (3×3×3 k-mesh, spin-polarised): from 81 s (47 atoms, 5 steps) to 4.8 min (48 atoms, 5 steps) on 16 vCPUs (Intel Xeon), summing to 9.8 min.", "r²SCAN single point, 3 runs (spin-polarised): from 48 s (12 atoms, 864 k-points) to 17 min (47 atoms, 6×6×6 k-mesh) on 16 vCPUs (Intel Xeon), summing to 20 min.", "r²SCAN single point (12 atoms, 108 k-points, spin-polarised): 15 s on 4 vCPUs (Intel Xeon).", "Together these used 8.2 vCPU-hours.", "Its runs, timed or not, include those on the perfect crystal, but not any shared ones behind its element's energy."]}}